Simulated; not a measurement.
{"title": "Infrared bands before and after a step. Later ligand exchange, on amorphous InGaZnO₄ with 6.9 OH per nm²: first AlMe₃ monomer binds at O–H and loses Me as CH₄; and in this step the grafted group loses Me as CH₄ to another O–H", "sort": "later ligand exchange", "process": "Steps of this sort occur in a precursor's half-cycle of atomic layer deposition. These molecules and this surface are one of many combinations that were calculated for comparison, and need not be a working process.", "equation": "O–H* + O–AlMe₂* → (O)₂AlMe* + CH₄", "notation": "A star marks what is bound to the surface. The atoms before a grafted atom count the surface's hydrogens that its ligands have taken, and it may be bonded to more. Me is methyl.", "surface": "amorphous InGaZnO₄ with 6.9 OH per nm², carrying the product of O–H* + AlMe₃ → O–AlMe₂* + CH₄. Its Al atom is bonded to one O and one OH of the face's own", "molecules": ["AlMe₃, trimethylaluminium (TMA)", "CH₄, methane"], "series": [{"series": "on several surfaces: first AlMe₃ monomer binds at X–H and loses Me as CH₄; and in this step the grafted group loses Me as CH₄ to another X–H", "what_changes": "the surface", "here": "amorphous InGaZnO₄ with 6.9 OH per nm²"}, {"series": "on amorphous InGaZnO₄ with 6.9 OH per nm²: first MMe₃ binds at O–H and loses Me as CH₄; and in this step the grafted group loses Me as CH₄ to another O–H", "what_changes": "the central atom M", "here": "Al"}, {"series": "on amorphous InGaZnO₄ with 6.9 OH per nm²: first AlL₃ binds at O–H and loses L as HL; and in this step the grafted group loses L as HL to another O–H", "what_changes": "the ligand L", "here": "Me"}, {"series": "on amorphous InGaZnO₄ with 6.9 OH per nm²: first a precursor of Al binds at O–H and loses Me as CH₄; and in this step the grafted group loses Me as CH₄ to another O–H", "what_changes": "the rest of the precursor", "here": "AlMe₃ monomer"}, {"series": "on amorphous InGaZnO₄ with 6.9 OH per nm²: AlMe₃ monomer loses one Me after another, the first as it arrives from the gas", "what_changes": "the number of ligands already lost", "here": 1}], "method": {"structures": "The slab was cut from a glass that the learned potential PET-MAD-S 1.6 quenched from the melt, and that r²SCAN+rVV10 relaxed to zero stress. Its lower part is held, and carries three split water molecules. That potential placed the water, and annealed the slab, and r²SCAN+rVV10 then chose among several forms. This is one patch of 1.2 nm² of one glass, whose sites differ from each other and from other patches'. A learned potential (or in a few steps a rule) proposed the step's product, and r²SCAN+rVV10 in our DFT code relaxed it and the surface before the step. Lower forms may exist. The periodic cell is 10.83 by 10.76 Å at 88°, with about 10 Å of vacuum along z. For this record each method relaxed all but the 49 held atoms again, in that same cell, by our quasi-Newton optimiser on VASP's forces, to 0.015 eV/Å unless a doubt says otherwise.", "dft": "Plane-wave PAW DFT in VASP 6.6.1, with a cutoff of 520 eV, the Γ point alone, Gaussian smearing of 0.01 eV, a dipole correction, and no spin unless a note says so. A value is r²SCAN+rVV10's unless it names another method.", "vibrations": "Each method's force constants are from central differences of its forces, at ±0.03 Å, or ±0.015 Å for an H on C, N, O, F or another H. Only the atoms whose positions are listed move: the added and the reacting groups, some other groups whose bond to H the step stretches, shortens or turns, and some of the atoms that hold them. The others are held in place, and atoms that a translation of the slab relates share their constants.", "bands": "A band gathers nearby modes with one assignment, and gives their summed intensity and their mean wavenumber, weighted by the intensities of r²SCAN+rVV10's modes. Another method's modes, and those with every moving H replaced by D, are matched by overlap, and left out where that is poor. Modes under 300 cm⁻¹ aren't given, nor the slab's own, nor most that are dark because like groups move out of phase. A band's coupling is the kinetic energy that the held neighbours would have as free masses, as a share of its own. It's stated from 4%, where the band is less sure, and the band is left out from 8%, or from 30% for a ligand's own motion. Some that are given still lie among the slab's own phonons, and would mix with them.", "assignments": "Our code makes the assignments, by each bond's share of the potential energy and the bends' kinetic energies. Shares are rough for bends, and for bonds in a ring or a bridge, so a name with a share under half is unsure too. “On” lists a group's bonded neighbours, and a dash says nothing of a bond's order. Symmetric and antisymmetric compare a bridge's bonds to like atoms, and otherwise the like bonds of the atom that is named first. A skeletal bend changes the directions of the named atom's bonds to heavy atoms. Its share is scaled down above 1100 cm⁻¹, where such motion is mostly recoil. A group is called hydrogen-bonded if its H points towards a C, N, O or F within 2.2 Å, and weakly so within 2.6 Å. Those limits are 2.3 and 2.9 Å for a heavier chalcogen or halogen, and 1.8 and 2.05 Å for a hydride. A force constant is the Cartesian one between the bond's two atoms, along the bond, and not a valence one.", "intensities": "An intensity is the usual double-harmonic one, per mole of cells, for only the named directions of the field. The normal one is from the slope of the whole cell's dipole, so it includes the slab's screening, and is that for a field in the vacuum. That slope is found from the forces in fields of ±0.1 V/Å in PBEsol, and otherwise from the displacements. The in-plane one sums both directions, from PBEsol's Born charges by perturbation theory, with no dipole correction. These are rough on so few k-points, and what their sum misses zero by is taken off the slab's own heavy atoms.", "anharmonicity": "“With anharmonicity” is an estimate for stretches of H, which takes each bond as a Morse oscillator whose exponent is from DFT's forces at ±0.06 Å, with one exponent for all of a carbon's H. It's rough for hydrogen-bonded groups."}, "known_errors": ["Against 27 measured bands of groups on oxides and nitrides, mostly as powders or films, r²SCAN+rVV10's wavenumbers (with anharmonicity for stretches of H, and otherwise harmonic) are a median 1.5% off, or 27 cm⁻¹, with 11 too high. 25 are within 6%, and the worst is 9% off. Of 24 differences of 20 cm⁻¹ or more between like bands, 19 have the right sign, and their median error is 60%. 2 more measured bands couldn't be matched with a calculated one. 1 hadn't finished, and couldn't turn the verdict. That missed our marks, which were a median of 2.5%, nine in ten within 6%, four signs in five, and differences to 50%.", "Intensities weren't checked on surfaces. In 21 measured bands of 8 small gases, r²SCAN+rVV10's are a median 18% off, and lie between 0.7 and 1.6 times the measured ones, which are themselves unsure by 10 to 20%.", "The former's intensities of over 10 km/mol changed by a median of under 1% (at most 87%).", "The former's intensities of over 10 km/mol changed by a median 3% (at most 25%).", "Wavenumbers are unscaled, and are for this one structure at rest, with its periodic images moving in phase. Overtones, Fermi resonances, line widths, temperature, other conformers and sites, and coupling to groups that are held are all left out."], "doubts": ["Some of these results are doubtful; see the notes after them."], "before_the_step": {"moving_atoms": "AlGa₃InC₂H₁₂O₇", "modes_given": "42 of 78", "bands": [{"assignment": "O–H stretch of OH on Al and In", "at": "O100", "modes": 1, "harmonic_per_cm": {"r²SCAN+rVV10": 3839, "rev-vdW-DF2": 3704, "PBEsol": 3736}, "with_anharmonicity_per_cm": 3653, "harmonic_with_D_per_cm": 2796, "bond_Å": {"r²SCAN+rVV10": 0.96, "rev-vdW-DF2": 0.971, "PBEsol": 0.97}, "force_constant_eV_per_Å2": 50.7}, {"assignment": "O–H stretch of OH on Ga and In", "at": "O82", "modes": 1, "harmonic_per_cm": {"r²SCAN+rVV10": 3808, "rev-vdW-DF2": 3662, "PBEsol": 3687}, "with_anharmonicity_per_cm": 3621, "harmonic_with_D_per_cm": 2772, "bond_Å": {"r²SCAN+rVV10": 0.962, "rev-vdW-DF2": 0.974, "PBEsol": 0.974}, "force_constant_eV_per_Å2": 49.9}, {"assignment": "O–H stretch of OH on Ga", "at": "O66", "modes": 1, "harmonic_per_cm": {"r²SCAN+rVV10": 3801, "rev-vdW-DF2": 3671, "PBEsol": 3701}, "with_anharmonicity_per_cm": 3615, "harmonic_with_D_per_cm": 2768, "bond_Å": {"r²SCAN+rVV10": 0.962, "rev-vdW-DF2": 0.973, "PBEsol": 0.973}, "force_constant_eV_per_Å2": 49.9}, {"assignment": "O–H stretch of weakly hydrogen-bonded OH on Ga", "at": "O97", "modes": 1, "harmonic_per_cm": {"r²SCAN+rVV10": 3763, "rev-vdW-DF2": 3633, "PBEsol": 3602}, "with_anharmonicity_per_cm": 3573, "harmonic_with_D_per_cm": 2739, "bond_Å": {"r²SCAN+rVV10": 0.964, "rev-vdW-DF2": 0.975, "PBEsol": 0.978}, "force_constant_eV_per_Å2": 48.6, "hydrogen_bond": "2.48 Å from H to C"}, {"assignment": "O–H stretch of hydrogen-bonded OH on two Zn", "at": "O61", "modes": 1, "harmonic_per_cm": {"r²SCAN+rVV10": 3581, "rev-vdW-DF2": 3361, "PBEsol": 3307}, "with_anharmonicity_per_cm": 3372, "harmonic_with_D_per_cm": 2607, "bond_Å": {"r²SCAN+rVV10": 0.974, "rev-vdW-DF2": 0.99, "PBEsol": 0.995}, "force_constant_eV_per_Å2": 44.2, "hydrogen_bond": "2.04 Å from H to O"}, {"assignment": "O–H stretch of hydrogen-bonded OH on Ga and In", "at": "O103", "modes": 1, "harmonic_per_cm": {"r²SCAN+rVV10": 3444, "rev-vdW-DF2": 3286, "PBEsol": 3235}, "with_anharmonicity_per_cm": 3203, "harmonic_with_D_per_cm": 2512, "bond_Å": {"r²SCAN+rVV10": 0.979, "rev-vdW-DF2": 0.992, "PBEsol": 0.996}, "force_constant_eV_per_Å2": 41.6, "hydrogen_bond": "1.84 Å from H to O"}, {"assignment": "antisymmetric C–H stretch of CH₃ on Al", "at": "C106 C110", "modes": 4, "harmonic_per_cm": {"r²SCAN+rVV10": 3060, "rev-vdW-DF2": 2976, "PBEsol": 3004}, "range_per_cm": [3055, 3067], "with_anharmonicity_per_cm": 2931, "harmonic_with_D_per_cm": 2260, "normal_intensity_km_per_mol": {"r²SCAN+rVV10": 23, "rev-vdW-DF2": 21, "PBEsol": 12}, "in_plane_intensity_km_per_mol": {"PBEsol": 73}, "bond_Å": {"r²SCAN+rVV10": 1.097, "rev-vdW-DF2": 1.105, "PBEsol": 1.107}, "force_constant_eV_per_Å2": 29.3}, {"assignment": "symmetric C–H stretch of CH₃ on Al", "at": "C106 C110", "modes": 2, "harmonic_per_cm": {"r²SCAN+rVV10": 2979, "rev-vdW-DF2": 2902, "PBEsol": 2914}, "range_per_cm": [2975, 2985], "by_field_per_cm": {"normal": 2985, "in_plane": 2978}, "with_anharmonicity_per_cm": 2850, "harmonic_with_D_per_cm": 2140, "normal_intensity_km_per_mol": {"r²SCAN+rVV10": 5.6, "rev-vdW-DF2": 4.5, "PBEsol": 4.1}, "in_plane_intensity_km_per_mol": {"PBEsol": 66}, "bond_Å": {"r²SCAN+rVV10": 1.098, "rev-vdW-DF2": 1.106, "PBEsol": 1.107}, "force_constant_eV_per_Å2": 29.2}, {"assignment": "antisymmetric deformation of CH₃ on Al", "at": "C106 C110", "modes": 4, "harmonic_per_cm": {"r²SCAN+rVV10": 1453, "rev-vdW-DF2": 1412, "PBEsol": 1389}, "range_per_cm": [1433, 1458], "harmonic_with_D_per_cm": 1050, "normal_intensity_km_per_mol": {"r²SCAN+rVV10": 2.2, "rev-vdW-DF2": 2.4, "PBEsol": 3.4}, "in_plane_intensity_km_per_mol": {"PBEsol": 9.2}}, {"assignment": "umbrella of CH₃ on Al", "at": "C106 C110", "modes": 2, "harmonic_per_cm": {"r²SCAN+rVV10": 1189, "rev-vdW-DF2": 1164, "PBEsol": 1135}, "range_per_cm": [1183, 1202], "by_field_per_cm": {"normal": 1202, "in_plane": 1186}, "harmonic_with_D_per_cm": 937, "normal_intensity_km_per_mol": {"r²SCAN+rVV10": 12, "rev-vdW-DF2": 6.3, "PBEsol": 8.5}, "in_plane_intensity_km_per_mol": {"PBEsol": 67}}, {"assignment": "bend of OH on Ga and In", "at": "O103", "modes": 1, "harmonic_per_cm": {"r²SCAN+rVV10": 1030, "rev-vdW-DF2": 1029, "PBEsol": 1040}, "harmonic_with_D_per_cm": 763}, {"assignment": "bend of OH on Ga", "at": "O97", "share_percent": 53, "mixed_with": "bend of OH on two Zn (42%)", "modes": 1, "harmonic_per_cm": {"r²SCAN+rVV10": 934, "rev-vdW-DF2": 956, "PBEsol": 972}, "harmonic_with_D_per_cm": 690}, {"assignment": "bend of OH on two Zn", "at": "O61", "share_percent": 50, "mixed_with": "bend of OH on Ga (47%)", "modes": 1, "harmonic_per_cm": {"r²SCAN+rVV10": 868, "rev-vdW-DF2": 865, "PBEsol": 884}, "harmonic_with_D_per_cm": 655, "normal_intensity_km_per_mol": {"r²SCAN+rVV10": 0.5, "rev-vdW-DF2": 0.1, "PBEsol": 0.0}}, {"assignment": "bend of OH on Ga", "at": "O66", "modes": 1, "harmonic_per_cm": {"r²SCAN+rVV10": 855, "rev-vdW-DF2": 845, "PBEsol": 847}, "harmonic_with_D_per_cm": 622}, {"assignment": "bend of OH on Ga and In", "at": "O82", "modes": 1, "harmonic_per_cm": {"r²SCAN+rVV10": 822, "rev-vdW-DF2": 802, "PBEsol": 795}, "harmonic_with_D_per_cm": 656, "normal_intensity_km_per_mol": {"r²SCAN+rVV10": 26, "rev-vdW-DF2": 21, "PBEsol": 30}}, {"assignment": "bend of OH on Al and In", "at": "O100", "share_percent": 68, "modes": 1, "harmonic_per_cm": {"r²SCAN+rVV10": 814, "rev-vdW-DF2": 788, "PBEsol": 784}}, {"assignment": "bend of OH on two Zn", "at": "O61", "share_percent": 56, "mixed_with": "bend of OH on Ga and In (34%)", "modes": 1, "harmonic_per_cm": {"r²SCAN+rVV10": 784, "rev-vdW-DF2": 808, "PBEsol": 830}, "harmonic_with_D_per_cm": 573}, {"assignment": "Ga–O stretch of O on Al, Ga and In", "at": "O76", "share_percent": 35, "mixed_with": "Al–O stretch of O on Al, Ga and In (23%); skeletal bend at In on five O (20%)", "modes": 1, "harmonic_per_cm": {"r²SCAN+rVV10": 779, "rev-vdW-DF2": 743, "PBEsol": 749}, "harmonic_with_D_per_cm": 786, "in_plane_intensity_km_per_mol": {"PBEsol": 86}, "bond_Å": {"r²SCAN+rVV10": 1.817, "rev-vdW-DF2": 1.828, "PBEsol": 1.818}, "force_constant_eV_per_Å2": 15.9}, {"assignment": "bend of OH on Ga and In", "at": "O103", "share_percent": 49, "mixed_with": "bend of OH on two Zn (37%)", "modes": 1, "harmonic_per_cm": {"r²SCAN+rVV10": 715, "rev-vdW-DF2": 727, "PBEsol": 738}, "harmonic_with_D_per_cm": 524, "normal_intensity_km_per_mol": {"r²SCAN+rVV10": 1.0, "rev-vdW-DF2": 0.0, "PBEsol": 0.1}}, {"assignment": "rock of CH₃ on Al", "at": "C106 C110", "share_percent": 66, "modes": 2, "harmonic_per_cm": {"r²SCAN+rVV10": 702, "rev-vdW-DF2": 686, "PBEsol": 681}, "range_per_cm": [695, 708], "by_field_per_cm": {"normal": 708, "in_plane": 701}}, {"assignment": "antisymmetric Al–C stretch of CH₃ on Al", "at": "C106 C110", "share_percent": 60, "mixed_with": "skeletal bend at Al on two C and two O (15%)", "modes": 1, "harmonic_per_cm": {"r²SCAN+rVV10": 681, "rev-vdW-DF2": 663, "PBEsol": 664}, "bond_Å": {"r²SCAN+rVV10": 1.967, "rev-vdW-DF2": 1.978, "PBEsol": 1.972}, "force_constant_eV_per_Å2": 11.5}, {"assignment": "Ga–O stretch of OH on Ga", "at": "O66", "share_percent": 77, "modes": 1, "harmonic_per_cm": {"r²SCAN+rVV10": 669, "rev-vdW-DF2": 641, "PBEsol": 655}, "normal_intensity_km_per_mol": {"r²SCAN+rVV10": 8.6, "rev-vdW-DF2": 11, "PBEsol": 5.2}, "bond_Å": {"r²SCAN+rVV10": 1.792, "rev-vdW-DF2": 1.804, "PBEsol": 1.788}, "force_constant_eV_per_Å2": 19.5}, {"assignment": "Ga–O stretch of OH on Ga", "at": "O97", "modes": 1, "harmonic_per_cm": {"r²SCAN+rVV10": 620, "rev-vdW-DF2": 584, "PBEsol": 592}, "bond_Å": {"r²SCAN+rVV10": 1.825, "rev-vdW-DF2": 1.841, "PBEsol": 1.83}, "force_constant_eV_per_Å2": 16.1}, {"assignment": "rock of CH₃ on Al", "at": "C106 C110", "share_percent": 63, "modes": 2, "harmonic_per_cm": {"r²SCAN+rVV10": 600, "rev-vdW-DF2": 584, "PBEsol": 581}, "range_per_cm": [579, 608], "by_field_per_cm": {"normal": 607, "in_plane": 598}}, {"assignment": "symmetric Al–C stretch of CH₃ on Al", "at": "C110", "share_percent": 36, "mixed_with": "rock of CH₃ on Al (34%)", "modes": 1, "harmonic_per_cm": {"r²SCAN+rVV10": 592, "rev-vdW-DF2": 575, "PBEsol": 572}, "normal_intensity_km_per_mol": {"r²SCAN+rVV10": 0.8, "rev-vdW-DF2": 1.5, "PBEsol": 0.1}, "bond_Å": {"r²SCAN+rVV10": 1.966, "rev-vdW-DF2": 1.977, "PBEsol": 1.971}, "force_constant_eV_per_Å2": 11.7}, {"assignment": "Al–O stretch of OH on Al and In", "at": "O100", "share_percent": 38, "modes": 2, "harmonic_per_cm": {"r²SCAN+rVV10": 522, "rev-vdW-DF2": 499, "PBEsol": 507}, "range_per_cm": [516, 546], "by_field_per_cm": {"normal": 543, "in_plane": 521}, "harmonic_with_D_per_cm": 486, "in_plane_intensity_km_per_mol": {"PBEsol": 110}, "bond_Å": {"r²SCAN+rVV10": 1.857, "rev-vdW-DF2": 1.878, "PBEsol": 1.865}, "force_constant_eV_per_Å2": 8.9}, {"assignment": "In–O stretch of OH on Ga and In", "at": "O82", "share_percent": 56, "mixed_with": "Ga–O stretch of OH on Ga and In (23%)", "coupling_percent": 7, "modes": 1, "harmonic_per_cm": {"r²SCAN+rVV10": 464, "rev-vdW-DF2": 443, "PBEsol": 447}, "harmonic_with_D_per_cm": 415, "normal_intensity_km_per_mol": {"r²SCAN+rVV10": 1.5, "rev-vdW-DF2": 2.2, "PBEsol": 1.9}, "bond_Å": {"r²SCAN+rVV10": 2.101, "rev-vdW-DF2": 2.114, "PBEsol": 2.108}, "force_constant_eV_per_Å2": 9.3}, {"assignment": "In–O stretch of OH on Al and In", "at": "O100", "share_percent": 30, "mixed_with": "bend of OH on Al and In (15%)", "modes": 1, "harmonic_per_cm": {"r²SCAN+rVV10": 407, "rev-vdW-DF2": 391, "PBEsol": 396}, "harmonic_with_D_per_cm": 386, "bond_Å": {"r²SCAN+rVV10": 2.182, "rev-vdW-DF2": 2.2, "PBEsol": 2.179}, "force_constant_eV_per_Å2": 5.8}, {"assignment": "torsion of OH on Ga", "at": "O97", "modes": 1, "harmonic_per_cm": {"r²SCAN+rVV10": 398, "rev-vdW-DF2": 363, "PBEsol": 426}, "harmonic_with_D_per_cm": 291, "in_plane_intensity_km_per_mol": {"PBEsol": 26}}, {"assignment": "In–O stretch of O on Al, Ga and In", "at": "O76", "share_percent": 19, "mixed_with": "bend of OH on Al and In (19%)", "coupling_percent": 7, "modes": 1, "harmonic_per_cm": {"r²SCAN+rVV10": 385, "rev-vdW-DF2": 370, "PBEsol": 373}, "normal_intensity_km_per_mol": {"r²SCAN+rVV10": 0.2, "rev-vdW-DF2": 0.4, "PBEsol": 0.0}, "bond_Å": {"r²SCAN+rVV10": 2.122, "rev-vdW-DF2": 2.14, "PBEsol": 2.125}, "force_constant_eV_per_Å2": 7.2}, {"assignment": "In–O stretch of OH on Al and In", "at": "O100", "share_percent": 44, "mixed_with": "bend of OH on Al and In (31%)", "coupling_percent": 4, "modes": 1, "harmonic_per_cm": {"r²SCAN+rVV10": 361, "rev-vdW-DF2": 348, "PBEsol": 356}, "normal_intensity_km_per_mol": {"r²SCAN+rVV10": 0.0, "rev-vdW-DF2": 2.0, "PBEsol": 1.1}, "in_plane_intensity_km_per_mol": {"PBEsol": 65}, "bond_Å": {"r²SCAN+rVV10": 2.182, "rev-vdW-DF2": 2.2, "PBEsol": 2.179}, "force_constant_eV_per_Å2": 5.8}], "strongest_left_out_for_their_coupling": ["torsion of OH on Ga", "bend of OH on Ga and In", "Ga–O stretch of OH on Ga and In", "antisymmetric Zn–O stretch of OH on two Zn", "symmetric Zn–O stretch of OH on two Zn", "In–O stretch of OH on Ga and In"]}, "after_the_step": {"moving_atoms": "AlGa₄In₂CH₈O₇", "modes_given": "32 of 69", "bands": [{"assignment": "O–H stretch of OH on Ga", "at": "O97", "modes": 1, "harmonic_per_cm": {"r²SCAN+rVV10": 3811, "rev-vdW-DF2": 3678, "PBEsol": 3711}, "with_anharmonicity_per_cm": 3626, "harmonic_with_D_per_cm": 2775, "bond_Å": {"r²SCAN+rVV10": 0.962, "rev-vdW-DF2": 0.973, "PBEsol": 0.972}, "force_constant_eV_per_Å2": 50.1}, {"assignment": "O–H stretch of OH on two Zn", "at": "O61", "modes": 1, "harmonic_per_cm": {"r²SCAN+rVV10": 3735, "rev-vdW-DF2": 3448, "PBEsol": 3608}, "with_anharmonicity_per_cm": 3545, "harmonic_with_D_per_cm": 2719, "bond_Å": {"r²SCAN+rVV10": 0.967, "rev-vdW-DF2": 0.986, "PBEsol": 0.978}, "force_constant_eV_per_Å2": 48.0}, {"assignment": "O–H stretch of hydrogen-bonded OH on Ga", "at": "O66", "modes": 1, "harmonic_per_cm": {"r²SCAN+rVV10": 3669, "rev-vdW-DF2": 3671, "PBEsol": 3437}, "with_anharmonicity_per_cm": 3469, "harmonic_with_D_per_cm": 2672, "normal_intensity_km_per_mol": {"r²SCAN+rVV10": 0.3, "rev-vdW-DF2": 6.1, "PBEsol": 0.2}, "bond_Å": {"r²SCAN+rVV10": 0.969, "rev-vdW-DF2": 0.973, "PBEsol": 0.987}, "force_constant_eV_per_Å2": 46.7, "hydrogen_bond": "2.18 Å from H to O"}, {"assignment": "O–H stretch of hydrogen-bonded OH on In and Zn", "at": "O100", "modes": 1, "harmonic_per_cm": {"r²SCAN+rVV10": 3660, "rev-vdW-DF2": 3440, "PBEsol": 3389}, "with_anharmonicity_per_cm": 3458, "harmonic_with_D_per_cm": 2665, "bond_Å": {"r²SCAN+rVV10": 0.97, "rev-vdW-DF2": 0.985, "PBEsol": 0.99}, "force_constant_eV_per_Å2": 46.4, "hydrogen_bond": "2.11 Å from H to O"}, {"assignment": "O–H stretch of hydrogen-bonded OH on Al, Ga and In", "at": "O103", "modes": 1, "harmonic_per_cm": {"r²SCAN+rVV10": 3160, "rev-vdW-DF2": 2960, "PBEsol": 2935}, "with_anharmonicity_per_cm": 2865, "harmonic_with_D_per_cm": 2307, "normal_intensity_km_per_mol": {"r²SCAN+rVV10": 0.0, "rev-vdW-DF2": 0.0, "PBEsol": 0.1}, "bond_Å": {"r²SCAN+rVV10": 0.994, "rev-vdW-DF2": 1.01, "PBEsol": 1.014}, "force_constant_eV_per_Å2": 35.2, "hydrogen_bond": "1.70 Å from H to O"}, {"assignment": "antisymmetric C–H stretch of CH₃ on Al", "at": "C110", "modes": 2, "harmonic_per_cm": {"r²SCAN+rVV10": 3087, "rev-vdW-DF2": 3000, "PBEsol": 3033}, "range_per_cm": [3084, 3097], "with_anharmonicity_per_cm": 2959, "harmonic_with_D_per_cm": 2281, "normal_intensity_km_per_mol": {"r²SCAN+rVV10": 3.6, "rev-vdW-DF2": 3.7, "PBEsol": 1.0}, "in_plane_intensity_km_per_mol": {"PBEsol": 21}, "bond_Å": {"r²SCAN+rVV10": 1.095, "rev-vdW-DF2": 1.103, "PBEsol": 1.104}, "force_constant_eV_per_Å2": 29.9}, {"assignment": "symmetric C–H stretch of CH₃ on Al", "at": "C110", "modes": 1, "harmonic_per_cm": {"r²SCAN+rVV10": 3006, "rev-vdW-DF2": 2924, "PBEsol": 2943}, "with_anharmonicity_per_cm": 2878, "harmonic_with_D_per_cm": 2159, "normal_intensity_km_per_mol": {"r²SCAN+rVV10": 2.3, "rev-vdW-DF2": 2.0, "PBEsol": 3.4}, "in_plane_intensity_km_per_mol": {"PBEsol": 9.3}, "bond_Å": {"r²SCAN+rVV10": 1.095, "rev-vdW-DF2": 1.103, "PBEsol": 1.104}, "force_constant_eV_per_Å2": 29.8}, {"assignment": "antisymmetric deformation of CH₃ on Al", "at": "C110", "modes": 2, "harmonic_per_cm": {"r²SCAN+rVV10": 1436, "rev-vdW-DF2": 1397, "PBEsol": 1374}, "range_per_cm": [1431, 1437], "harmonic_with_D_per_cm": 1037, "normal_intensity_km_per_mol": {"r²SCAN+rVV10": 2.1, "rev-vdW-DF2": 2.6, "PBEsol": 1.2}, "in_plane_intensity_km_per_mol": {"PBEsol": 0.2}}, {"assignment": "umbrella of CH₃ on Al", "at": "C110", "modes": 1, "harmonic_per_cm": {"r²SCAN+rVV10": 1210, "rev-vdW-DF2": 1176, "PBEsol": 1159}, "harmonic_with_D_per_cm": 954, "normal_intensity_km_per_mol": {"r²SCAN+rVV10": 3.6, "rev-vdW-DF2": 0.6, "PBEsol": 0.5}, "in_plane_intensity_km_per_mol": {"PBEsol": 15}}, {"assignment": "bend of OH on Al, Ga and In", "at": "O103", "modes": 1, "harmonic_per_cm": {"r²SCAN+rVV10": 1161, "rev-vdW-DF2": 1139, "PBEsol": 1152}, "harmonic_with_D_per_cm": 851}, {"assignment": "bend of OH on Ga", "at": "O66", "modes": 1, "harmonic_per_cm": {"r²SCAN+rVV10": 979, "rev-vdW-DF2": 846, "PBEsol": 1032}, "harmonic_with_D_per_cm": 729}, {"assignment": "bend of OH on Al, Ga and In", "at": "O103", "modes": 1, "harmonic_per_cm": {"r²SCAN+rVV10": 926, "rev-vdW-DF2": 945, "PBEsol": 933}, "harmonic_with_D_per_cm": 674, "normal_intensity_km_per_mol": {"r²SCAN+rVV10": 1.4, "rev-vdW-DF2": 1.9, "PBEsol": 0.8}}, {"assignment": "bend of OH on In and Zn", "at": "O100", "modes": 1, "harmonic_per_cm": {"r²SCAN+rVV10": 875, "rev-vdW-DF2": 918, "PBEsol": 928}, "harmonic_with_D_per_cm": 646, "normal_intensity_km_per_mol": {"r²SCAN+rVV10": 1.7, "rev-vdW-DF2": 1.5, "PBEsol": 1.5}}, {"assignment": "bend of OH on Ga", "at": "O97", "modes": 1, "harmonic_per_cm": {"r²SCAN+rVV10": 820, "rev-vdW-DF2": 819, "PBEsol": 813}, "harmonic_with_D_per_cm": 591}, {"assignment": "Al–O stretch of O on Al, Ga and In", "at": "O76", "share_percent": 50, "mixed_with": "Ga–O stretch of O on Al, Ga and In (39%)", "modes": 1, "harmonic_per_cm": {"r²SCAN+rVV10": 777, "rev-vdW-DF2": 747, "PBEsol": 747}, "harmonic_with_D_per_cm": 770, "bond_Å": {"r²SCAN+rVV10": 1.8, "rev-vdW-DF2": 1.813, "PBEsol": 1.813}, "force_constant_eV_per_Å2": 11.7}, {"assignment": "bend of OH on two Zn", "at": "O61", "modes": 1, "harmonic_per_cm": {"r²SCAN+rVV10": 773, "rev-vdW-DF2": 897, "PBEsol": 758}, "harmonic_with_D_per_cm": 578}, {"assignment": "bend of OH on two Zn", "at": "O61", "share_percent": 69, "modes": 1, "harmonic_per_cm": {"r²SCAN+rVV10": 696, "rev-vdW-DF2": 780, "PBEsol": 704}, "harmonic_with_D_per_cm": 506}, {"assignment": "Ga–O stretch of OH on Ga", "at": "O66", "share_percent": 48, "mixed_with": "Al–C stretch of CH₃ on Al (20%)", "modes": 2, "harmonic_per_cm": {"r²SCAN+rVV10": 696, "rev-vdW-DF2": 659, "PBEsol": 677}, "range_per_cm": [693, 705], "by_field_per_cm": {"normal": 702, "in_plane": 695}, "harmonic_with_D_per_cm": 668, "bond_Å": {"r²SCAN+rVV10": 1.781, "rev-vdW-DF2": 1.796, "PBEsol": 1.78}, "force_constant_eV_per_Å2": 20.7}, {"assignment": "rock of CH₃ on Al", "at": "C110", "share_percent": 49, "modes": 2, "harmonic_per_cm": {"r²SCAN+rVV10": 683, "rev-vdW-DF2": 678, "PBEsol": 666}, "range_per_cm": [676, 683]}, {"assignment": "Ga–O stretch of OH on Ga", "at": "O97", "modes": 1, "harmonic_per_cm": {"r²SCAN+rVV10": 629, "rev-vdW-DF2": 588, "PBEsol": 595}, "harmonic_with_D_per_cm": 641, "bond_Å": {"r²SCAN+rVV10": 1.821, "rev-vdW-DF2": 1.838, "PBEsol": 1.826}, "force_constant_eV_per_Å2": 16.8}, {"assignment": "Al–O stretch of OH on Al, Ga and In", "at": "O103", "share_percent": 38, "mixed_with": "Ga–O stretch of O on Al, Ga and In (16%)", "modes": 2, "harmonic_per_cm": {"r²SCAN+rVV10": 598, "rev-vdW-DF2": 572, "PBEsol": 578}, "range_per_cm": [591, 605], "bond_Å": {"r²SCAN+rVV10": 1.828, "rev-vdW-DF2": 1.845, "PBEsol": 1.83}, "force_constant_eV_per_Å2": 9.7}, {"assignment": "bend of OH on In and Zn", "at": "O100", "share_percent": 71, "coupling_percent": 6, "modes": 1, "harmonic_per_cm": {"r²SCAN+rVV10": 597, "rev-vdW-DF2": 669, "PBEsol": 714}}, {"assignment": "Al–O stretch of O on Al, Ga and In", "at": "O82", "share_percent": 45, "mixed_with": "In–O stretch of O on Al, Ga and In (30%)", "modes": 1, "harmonic_per_cm": {"r²SCAN+rVV10": 573, "rev-vdW-DF2": 553, "PBEsol": 550}, "harmonic_with_D_per_cm": 564, "normal_intensity_km_per_mol": {"r²SCAN+rVV10": 0.3, "rev-vdW-DF2": 0.1, "PBEsol": 0.1}, "bond_Å": {"r²SCAN+rVV10": 1.828, "rev-vdW-DF2": 1.843, "PBEsol": 1.844}, "force_constant_eV_per_Å2": 9.7}, {"assignment": "torsion of OH on Ga", "at": "O66", "modes": 1, "harmonic_per_cm": {"r²SCAN+rVV10": 543, "PBEsol": 628}, "harmonic_with_D_per_cm": 394}, {"assignment": "Ga–O stretch of O on Al, Ga and In", "at": "O82", "share_percent": 57, "mixed_with": "symmetric In–O stretch of O on Al, Ga and In (32%)", "modes": 1, "harmonic_per_cm": {"r²SCAN+rVV10": 511, "PBEsol": 491}, "harmonic_with_D_per_cm": 496, "bond_Å": {"r²SCAN+rVV10": 1.897, "rev-vdW-DF2": 1.923, "PBEsol": 1.899}, "force_constant_eV_per_Å2": 9.8}, {"assignment": "In–O stretch of OH on In and Zn", "at": "O100", "share_percent": 40, "mixed_with": "Al–O stretch of O on Al, Ga and In (19%); Ga–O stretch of O on Al, Ga and In (17%)", "modes": 2, "harmonic_per_cm": {"r²SCAN+rVV10": 472, "rev-vdW-DF2": 458, "PBEsol": 466}, "range_per_cm": [464, 477], "by_field_per_cm": {"normal": 468, "in_plane": 473}, "harmonic_with_D_per_cm": 470, "bond_Å": {"r²SCAN+rVV10": 2.079, "rev-vdW-DF2": 2.086, "PBEsol": 2.08}, "force_constant_eV_per_Å2": 9.9}], "strongest_left_out_for_their_coupling": ["torsion of OH on Ga", "In–O stretch of O on Al, Ga and In", "antisymmetric Zn–O stretch of OH on two Zn", "symmetric Zn–O stretch of OH on two Zn", "Zn–O stretch of OH on two Zn"]}, "difference_spectrum": {"about": "r²SCAN+rVV10's harmonic spectrum of the moving groups alone, after the step less before, for a field along the normal, with Gaussian lines 20 cm⁻¹ wide at half height. These are its largest peaks above 1090 cm⁻¹ that come from the bands given, each as the km/mol of one line of the same height. A band that only shifts makes a loss beside a gain, though one of the two can be too low or too weak to be listed. Gases aren't included. Nor are any groups that were held, whose intensities can change by as much or more, as an adsorbate screens or turns them.", "peaks": [{"per_cm": 3839, "mostly": "O–H stretch of OH on Al and In"}, {"per_cm": 3806, "mostly": "O–H stretch of OH on Ga and In"}, {"per_cm": 3763, "mostly": "O–H stretch of weakly hydrogen-bonded OH on Ga"}, {"per_cm": 3735, "mostly": "O–H stretch of OH on two Zn"}, {"per_cm": 3660, "mostly": "O–H stretch of hydrogen-bonded OH on In and Zn"}, {"per_cm": 3581, "mostly": "O–H stretch of hydrogen-bonded OH on two Zn"}, {"per_cm": 3444, "mostly": "O–H stretch of hydrogen-bonded OH on Ga and In"}, {"per_cm": 3094, "gain": 2.7, "mostly": "antisymmetric C–H stretch of CH₃ on Al"}, {"per_cm": 3060, "loss": 20, "mostly": "antisymmetric C–H stretch of CH₃ on Al"}, {"per_cm": 2985, "loss": 5.4, "mostly": "symmetric C–H stretch of CH₃ on Al"}, {"per_cm": 1201, "loss": 9.7, "mostly": "umbrella of CH₃ on Al"}, {"per_cm": 1161, "mostly": "bend of OH on Al, Ga and In"}], "held_groups": "By PBEsol's forces in fields of ±0.1 V/Å, and with each bond as a local mode, the held bonds' stretches' summed normal intensity goes from 16 to 18 km/mol for 1 O–H."}, "notes_on_the_results": {"doubts": ["r²SCAN+rVV10's force constants before the step are noisy, as two that should be equal differ by 0.6 eV/Å².", "r²SCAN+rVV10's force constants after the step are noisy, as two that should be equal differ by 0.6 eV/Å²."]}, "run_times": ["r²SCAN+rVV10 relaxation in VASP, after a rough warm-up in PBEsol, 2 runs (108 to 113 atoms): 2,819 to 3,207 s each on 32 vCPUs (AMD EPYC).", "r²SCAN+rVV10 force constants and dipole derivatives by finite differences in VASP, after a rough warm-up in PBEsol, 21 runs (108 to 113 atoms): 2,006 to 17,741 s each on 32 vCPUs (AMD EPYC, Intel Xeon).", "rev-vdW-DF2 relaxation in VASP, after a rough warm-up in PBEsol, 2 runs (108 to 113 atoms): 3,712 to 8,985 s each on 16 vCPUs (Intel Xeon).", "rev-vdW-DF2 force constants and dipole derivatives by finite differences in VASP, after a rough warm-up in PBEsol, 18 runs (108 to 113 atoms): 1,938 to 13,331 s each on 16 vCPUs (AMD EPYC, Intel Xeon).", "PBEsol relaxation in VASP, after a rough warm-up in PBEsol, 2 runs (108 to 113 atoms): 2,163 to 2,481 s each on 16 vCPUs (AMD EPYC).", "PBEsol force constants and dipole derivatives by finite differences in VASP, after a rough warm-up in PBEsol, 18 runs (108 to 113 atoms): 1,162 to 6,418 s each on 16 vCPUs (AMD EPYC, Intel Xeon).", "PBEsol Born charges by perturbation theory in VASP, after a rough warm-up in PBEsol, 2 runs (108 to 113 atoms): 6,872 to 9,629 s each on 16 vCPUs (Intel Xeon).", "PBEsol forces in two fields along the normal in VASP, after a rough warm-up in PBEsol, 2 runs (108 to 113 atoms): 744 to 842 s each on 16 vCPUs (AMD EPYC)."]}